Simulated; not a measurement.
{"film": "amorphous Ga–Zn oxide (Ga:Zn = 1:2)", "defect": "one H in an oxygen vacancy", "method": "Plane-wave PAW DFT in VASP 6.6.1, with the potentials In_d, Ga_d_GW, Zn, O and H, at 450 eV, in a periodic amorphous cell of about 72 metal atoms, made self-consistent at the one k-point (¼, ¼, ¼). Each run begins with a rough one in PBEsol, which in a charged cell gives a BRMIX warning, as it starts from neutral atoms. Every run is a single point at a structure that r²SCAN relaxed in our DFT code, in a cell that a learned potential had quenched. A defect's structure is a minimum from a search about one site. It needn't be the lowest there, nor its charge the stable one. The cell has one defect for about 100 O, and a uniform background cancels any charge. Its O are matched to the perfect film's by the least movement, which also names any vacant site, and a distance from the defect is from the nearest of that site and its H. r²SCAN and LAK are meta-GGAs, and HSE06 is a screened hybrid. A quadrupole coupling, as NMR sees it, is C_Q = eQV_zz/h, where V_zz is the largest principal value in size of the electric field gradient at the nucleus, with the atoms at rest and no spin. η is that tensor's asymmetry, from 0 to 1, and near 1 the sign of C_Q means little. Q is 2.85783 for ²H, −25.58 for ¹⁷O, 772 for ¹¹⁵In, 107 for ⁷¹Ga and 122 for ⁶⁷Zn, in mb (Pyykkö, Mol. Phys. 116, 1328, 2018), the last good to 8%. The cores are frozen, so their polarisation is left out. The atoms described are any H, any hydroxyl's O, the nearest metal to any H on metal and, where electrons are trapped, the nearby metal or pair of metals whose spheres gain most s electrons in r²SCAN. Beside an H, those must also match the metals that hold the electrons in our DFT code. If that leaves no O or no metal, the most changed one is added, which is that within 4 Å whose 1s level the defect moves most, up or down. In, Ga and Zn count as bonded to O within 2.65, 2.35 and 2.5 Å, and to H within 2.45, 2.2 and 2.25, and H to O within 1.3.", "film's_making": "The film is modelled by 7 cubic, periodic and stoichiometric cells of 156 atoms, with no surface and no hydrogen of their own. A learned potential cooled each from a melt, at 30 K/ps from 1,900 to 700 K, at no pressure. Most compositions were cooled more slowly, but those like this one then tend to crystallise. 1 more of this film's cells was dropped for beginning to crystallise. r²SCAN relaxed the cells to zero pressure, though a cube keeps a shear stress of about 1 GPa, and aged them: it put a vacancy (neutral, and +2) or a proton at each O, or a hydride beside each metal atom, relaxed, undid that and relaxed again, and kept any form that was over 0.04 eV lower with no O–O or metal–metal bond. A wider search can still find lower ones. A sputtered or ALD film isn't made so, and its structure may differ.", "known_errors": "Against PySCF's r²SCAN with all electrons in 11 small molecules, the gradients at In, Ga and Zn were on average 10 to 12% too small with the usual potentials, and 2 to 4% with semicore ones, which free the next s and p shells. With either they were about 4% too small at O, and 3% too large at H. In four cells of amorphous InGaZnO₄, semicore potentials raised In's by 10%, Ga's by 9% and Zn's by 4%. No value here is corrected for that. In five defects' cells with the usual potentials, a cutoff of 600 eV or four k-points moved an element's in r²SCAN by under 1% on average. No larger cell was tried, and no second code has repeated a film.", "lab_check": "Against seven measured couplings of Zn, Ga and O in crystalline oxides and hydroxides, r²SCAN's median miss was 20%, which misses our bar of 15%, LAK's 20% and HSE06's 18%. r²SCAN's were 20 to 26% too small at three Ga, 43% at the one Zn, and up to 17% too large at three O. With semicore potentials, which we tried afterwards, its median miss was 18%. We found none at In or H, or in a film.", "series": "Quadrupole couplings: single H atoms in oxygen vacancies in amorphous Ga–Zn oxide (Ga:Zn = 1:2)", "cell": {"name": "cell 5, site 138", "atoms_with_no_defect": "Ga24 Zn48 O84", "side_Å": 12.67, "film's_density_g/cm³": 5.14}, "charge": "−1", "hydrogen_is": "H on metal", "metals_about_the_vacant_site_in_the_perfect_film": "GaZn3", "atoms_within_4_Å_of_the_defect_or_described_below,_by_their_numbers_in_this_cell,_xyz_in_Å": "the vacant site: -0.40 2.36 0.26; H 155: 0.00 0.00 0.00; Zn 66: -0.22 0.21 1.50; Zn 27: 1.01 2.64 -0.50; Ga 2: -1.87 2.89 -0.58; Zn 30: -0.24 3.96 1.40; O 152: -0.38 -2.57 -0.84; O 122: -1.99 4.68 0.69; O 101: -0.37 2.95 3.11; O 150: 1.17 1.72 -2.18; O 115: 1.38 0.48 2.64; O 112: -2.15 1.29 -2.01; Zn 36: -0.54 0.92 -2.88; Ga 9: 0.65 -2.02 -2.25; O 74: -3.52 2.22 0.16; O 75: 1.61 4.59 -0.61; O 130: -1.68 0.27 2.69; O 145: 2.80 2.01 0.32; O 85: 2.35 -1.43 -1.87; O 141: -2.36 4.10 -1.96; Zn 41: -3.42 0.43 -0.80; O 121: 0.21 -0.70 -3.50; Ga 7: -2.24 -2.73 -0.70; Zn 29: 2.31 0.26 -2.75; O 86: -3.36 -1.36 -0.22; Ga 0: 2.98 1.13 1.88; O 93: 1.09 5.28 2.06; Zn 48: -2.12 1.89 3.56; Zn 45: 1.18 1.99 3.85", "about_this_form": ["Its H is bonded as at charge +1, and metals nearby trap the two further electrons. Except in Ga-rich films with no In, such forms nearly always lie over their site's form at +1 in HSE06, even with the Fermi level at the conduction edge."], "nuclei": [{"nucleus": "²H of atom 155", "is": "an H on metal", "neighbours_(and_how_many_O_each_metal_has)": "Zn at 1.53 Å (2 O); nearest O at 2.73 and 3.01 Å", "C_Q_MHz": {"r²SCAN": 0.076, "LAK": 0.079, "HSE06": 0.077}, "η": {"r²SCAN": 0.03, "LAK": 0.03, "HSE06": 0.03}}, {"nucleus": "¹⁷O of atom 75", "is": "the most changed O within 4 Å", "neighbours_(and_how_many_O_each_metal_has)": "Ga at 1.88 Å (4 O), Ga at 1.88 Å (4 O), Zn at 2.04 Å (3 O)", "from_the_defect_Å": 3.13, "in_the_perfect_film": "Ga at 1.89 Å (4 O), Ga at 1.90 Å (4 O), Zn at 1.97 Å (4 O)", "moved_from_there_Å": 0.22, "in_the_perfect_film_in_r²SCAN": {"C_Q_MHz": 4.19, "η": 0.5}, "C_Q_MHz": {"r²SCAN": 4.59, "LAK": 4.24, "HSE06": 4.81}, "η": {"r²SCAN": 0.6, "LAK": 0.65, "HSE06": 0.61}}, {"nucleus": "⁶⁷Zn of atom 66", "is": "the nearest metal to an H on metal", "neighbours": "O at 1.88 and 1.98 Å; H at 1.53 Å; nearest metal Zn at 3.15 Å", "from_the_defect_Å": 1.53, "in_the_perfect_film": "O at 1.88, 1.94, 1.96 and 2.26 Å; nearest metal Zn at 2.85 Å", "moved_from_there_Å": 0.9, "in_the_perfect_film_in_r²SCAN": {"C_Q_MHz": 37.2, "η": 0.27}, "C_Q_MHz": {"r²SCAN": 56.0, "LAK": 56.2, "HSE06": 56.6}, "η": {"r²SCAN": 0.66, "LAK": 0.63, "HSE06": 0.7}}, {"nucleus": "⁷¹Ga of atom 2", "is": "a metal with a share of the trapped electrons", "neighbours": "O at 1.90, 1.93, 2.16 and 2.19 Å; nearest metal Zn at 2.78 Å", "from_the_defect_Å": 1.78, "in_the_perfect_film": "O at 1.87, 1.87, 1.90, 2.06 and 2.15 Å; nearest metal Zn at 2.86 Å", "moved_from_there_Å": 0.18, "s_electrons_gained_in_r²SCAN": 0.09, "in_the_perfect_film_in_r²SCAN": {"C_Q_MHz": 15.4, "η": 0.69}, "C_Q_MHz": {"r²SCAN": 16.5, "LAK": 17.5, "HSE06": 17.2}, "η": {"r²SCAN": 0.7, "LAK": 0.76, "HSE06": 0.73}}], "other_atoms_within_4_Å": {"columns": "the atom (and its neighbours), its distance from the defect in Å, C_Q in MHz in the perfect film in r²SCAN, the same here in r²SCAN, LAK and HSE06, and η here in r²SCAN", "rows": ["Zn 27 (3 O, was 4 O) 1.63 -17.6 -16.2 -16.3 -16.4 0.74", "Zn 30 (3 O, was 4 O) 1.96 24.4 17.7 17.7 17.7 0.54", "O 152 (Ga2Zn) 2.73 4.55 5.29 5.05 5.37 0.64", "O 122 (GaZn3) 2.84 2.27 3.41 3.22 3.43 0.20", "O 101 (Zn4, was Zn5) 2.90 -1.48 -1.99 -1.94 -2.02 0.91", "O 150 (Zn4) 2.98 -1.29 -1.53 -1.37 -1.57 0.59", "O 115 (GaZn3) 3.01 2.33 1.13 1.10 1.15 0.59", "O 112 (GaZn3) 3.06 3.15 3.30 3.05 3.40 0.30", "Zn 36 (4 O) 3.07 -22.0 -23.8 -24.0 -24.8 0.78", "Ga 9 (4 O) 3.09 16.1 18.0 17.9 18.6 0.50", "O 74 (GaZn3) 3.12 -3.12 -3.50 -3.31 -3.67 0.47", "O 130 (Zn3) 3.18 4.62 4.89 4.53 5.09 0.28", "O 145 (GaZn2) 3.22 5.52 5.83 5.41 6.02 0.20", "O 85 (GaZn2) 3.33 3.93 4.15 3.85 4.25 0.39", "O 141 (GaZn3) 3.43 -3.63 -3.30 -3.19 -3.43 0.63", "Zn 41 (4 O) 3.54 -22.0 -20.4 -20.6 -21.4 0.36", "O 121 (GaZn3) 3.58 2.96 2.89 2.59 3.04 0.40", "Ga 7 (4 O) 3.60 11.7 12.5 12.5 13.0 0.49", "Zn 29 (4 O) 3.60 48.9 46.6 47.4 47.1 0.24", "O 86 (Ga2Zn) 3.63 5.79 5.82 5.36 6.05 0.53", "Ga 0 (4 O) 3.70 -19.1 -20.1 -20.2 -21.2 0.80", "O 93 (Ga2Zn) 3.74 4.90 5.09 4.75 5.28 0.43", "Zn 48 (4 O) 3.74 33.1 24.4 24.9 24.8 0.57", "Zn 45 (4 O) 3.93 23.5 23.7 24.2 24.1 0.10"]}, "run_times": ["r²SCAN ground state, with core levels and field gradients, in VASP, 2 runs (156 atoms): 497 to 606 s each on 16 vCPUs (AMD EPYC).", "LAK ground state, with core levels and field gradients, in VASP (156 atoms): 555 s on 16 vCPUs (Intel Xeon).", "HSE06 ground state, with core levels and field gradients, in VASP (156 atoms): 2,523 s on 16 vCPUs (AMD EPYC)."]}